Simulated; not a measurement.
{"formula": "LaCuZn11", "space_group": "C2/m", "property": "orbital make-up of the electronic states", "method": {"name": "r²SCAN, with Löwdin's projections of the states", "program": "our DFT code", "known_error": "In our tests on 61 crystals, our DFT code and VASP agreed within 0.05 eV on a centre and 1 point on a share nine times in ten, but another choice of orbitals often changes a share by 10 to 60% of itself, and typically moves a centre by 0.1 eV, or by 0.3 for an early metal's d and 0.7 for a metal's p."}, "notes": ["Our DFT code projects the states on free atoms' orbitals, made orthogonal by Löwdin's method, and our own script averages over energy, so counts and shares are approximate.", "A shell's centre is the mean energy of the middle 80% of its filled states, over all its element's atoms, and its marks are the means around their 10% and 90% points. Its count includes its share of the bonds, so a formally empty shell has one too.", "In our tests against measurement (in arXiv:1505.05245 and arXiv:2007.11150), r²SCAN put the d states of Zn and Cd 1.6 to 3.2 eV too high.", "Energies are from the Fermi level, and states are counted down to −12 eV, or −17 for La 5d and Zn 3d. A shell may have gaps between its marks, so its centre is a mean and needn't be a level. Weight in a distant band can pull a mark far out, and the centre too.", "Densities of states are of both spins, and are converged to about 5%, except beside narrow peaks and in dips. Those at the Fermi level are averaged over about 0.1 eV, so beside a steep edge they take in its tail.", "The d shell of La is wide enough to take in part of the neighbours' states, so its weight in the filled states and at the Fermi level can be too high.", "The f shell of La is empty in the free atom, so its count is mixed in from other states, and its weight in the filled states and at the Fermi level depends much on the projection."], "caution": "Some of these results are doubtful; see the notes after them.", "values": {"filled_shells": {"La 5d": {"electrons_per_atom": 3.5, "centre_eV": -2.1, "lower_mark_eV": -6.7, "upper_mark_eV": -0.4}, "La 4f": {"electrons_per_atom": 0.2, "centre_eV": -1.9, "lower_mark_eV": -6.4, "upper_mark_eV": -0.2}, "Cu 3d": {"electrons_per_atom": 9.8, "centre_eV": -3.37, "lower_mark_eV": -4.2, "upper_mark_eV": -2.5}, "Zn 3d": {"electrons_per_atom": 10.0, "centre_eV": -7.63, "lower_mark_eV": -8.3, "upper_mark_eV": -7.1}}, "states_at_the_fermi_level_per_eV_per_atom": 0.24, "mean_states_per_eV_per_atom_in_ranges_from_the_fermi_level": {"−1.5 to 0 eV": 0.36, "−0.3 to 0 eV": 0.28, "0 to 0.3 eV": 0.21, "0 to 1.5 eV": 0.24}, "shares_at_the_fermi_level_percent": {"La 5d": 22, "La 4f": 2, "Cu 3d": 2, "Zn 3d": 2, "the rest": 71}, "states_at_the_fermi_level_per_eV_per_atom_of_its_element": {"La 5d": 0.7, "La 4f": 0.078, "Cu 3d": 0.07, "Zn 3d": 0.006}}, "structure": {"cell": {"a": 5.042, "b": 12.619, "c": 6.8, "beta": 111.55}, "sites": [["La", "2a", 0, 0, 0], ["Cu", "2d", 0, 0.5, 0.5], ["Zn", "2c", 0, 0, 0.5], ["Zn", "4e", 0.25, 0.25, 0], ["Zn", "8j", 0.1114, 0.3877, 0.2302], ["Zn", "8j", 0.1882, 0.1765, 0.3593]], "relaxed_in": "r²SCAN", "starting_structure": "a calculated one from the Alexandria database"}, "ground_state": {"method": "r²SCAN", "program": "our DFT code", "energy_above_hull_meV_per_atom": 46, "magnetic_order": "none"}, "notes_on_the_results": {"notes": ["Within 1.5 eV of the Fermi level the density of states, per eV and atom and averaged over about 0.1 eV, is highest (0.46) at −0.85 eV. Within 1.5 eV of the Fermi level it is lowest (0.21) at +0.15 eV.", "The rest of the states lies in shells that aren't named, such as most elements' outer s, or in no orbital, as between the atoms. At the Fermi level it is so large that the named shells are a poor description. Most metals' empty p shells aren't projected on, so their neighbours' counts and shares take in part of that weight."]}, "run_times": {"this_property": ["Our DFT code, r²SCAN single point with density of states (13 atoms, 384 k-points, 2,475-point k-mesh for the density of states): 81 s on 16 vCPUs (AMD EPYC)."]}}